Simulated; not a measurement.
{"formula": "MgRhAg2", "space_group": "P4/mmm", "property": "electric field gradients and quadrupole couplings", "method": {"name": "r²SCAN", "program": "dft", "known_error": "In our tests on 74 crystals, 83 quadrupole couplings of various elements lay typically 10% from the measured ones, and within 25% four times in five, though small ones can be far off."}, "notes": ["The gradients are for atoms at rest. Vzz is the tensor's principal value of largest size. A coupling is the size of eQVzz/h, for the isotope's tabulated quadrupole moment Q (Stone, IAEA, INDC(NDS)-0833, 2021)."], "caution": "Some of these results are doubtful; see the notes after them.", "structure": {"cell": {"a": 3.901, "c": 4.237}, "sites": [["Mg", "1a", 0, 0, 0], ["Rh", "1c", 0.5, 0.5, 0], ["Ag", "2e", 0, 0.5, 0.5]], "relaxed_in": "r²SCAN", "starting_structure": "a calculated one from the Alexandria database"}, "values": {"sites": {"Mg": {"Vzz_1e21_V_per_m2": 1.24, "asymmetry": 0.0, "Vzz_axis": "along c", "isotope": "25Mg", "quadrupole_coupling_size_MHz": 5.97, "highest_NQR_line_MHz": 1.79}, "Rh": {"Vzz_1e21_V_per_m2": -4.54, "asymmetry": 0.0}, "Ag": {"Vzz_1e21_V_per_m2": 8.66, "asymmetry": 0.17}}}, "ground_state": {"method": "r²SCAN", "program": "dft", "energy_above_hull_meV_per_atom": 97, "magnetic_order": "none"}, "notes_on_the_results": {"notes": ["At Rh and Ag, a coarser mesh of k-points may change the gradient by up to a quarter, or by 0.04 × 10²¹ V/m² where it is small."]}, "run_times": {"this_property": ["r²SCAN single point with electric field gradients (4 atoms, 15,200 k-points): 18 s on 16 vCPUs (Intel Xeon).", "r²SCAN single point with electric field gradients (4 atoms, 5,850 k-points): 31 s on 4 vCPUs (Intel Xeon).", "Together these used 6.9 vCPU-minutes."]}}